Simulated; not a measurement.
{"formula": "LaAuO3", "space_group": "Pbcm", "property": "dielectric response", "method": {"name": "r²SCAN perturbation theory, at 0 K", "program": "dft"}, "notes": ["The indices and the reflectance, at normal incidence, hold well below the gap and above the vibrations, and the polarisability is by Clausius and Mossotti's relation. A single permittivity is a mean over directions, and the single index and the reflectance follow from the mean electronic permittivity. The principal indices are listed lowest first, and the birefringence is their spread.", "Tensors have x along a and y in the plane of a and b, and a Born tensor is that of the atom at its site's listed position, with a row for each direction of the field. An element's sites are numbered in the structure's order.", "The listed frequencies are harmonic, at Γ and transverse, with each degenerate set given once. Stability away from Γ wasn't calculated.", "The values leave out spin–orbit coupling.", "The remaining notes are on the crystal's structure and ground state.", "In our tests on compounds of Rh, Ir, Pd, Pt or Au with oxygen or a halogen, the gap in r²SCAN was typically 30 to 50% narrower than HSE06's, which may itself be too wide."], "caution": "Some of these results are doubtful; see the notes after them.", "structure": {"cell": {"a": 4.045, "b": 13.111, "c": 5.705}, "sites": [["La", "4d", 0.235, 0.0818, 0.25], ["Au", "4d", 0.428, 0.8295, 0.25], ["O", "4c", 0.3311, 0.25, 0], ["O", "8e", 0.2438, 0.5795, 0.5061]], "relaxed_in": "r²SCAN", "starting_structure": "a measured one from the Crystallography Open Database"}, "values": {"static_permittivity": 13.7, "electronic_permittivity": 5.26, "ionic_permittivity": 8.45, "refractive_index": 2.29, "principal_refractive_indices": [2.07, 2.267, 2.519], "birefringence": 0.449, "reflectance_below_the_gap": 0.154, "electronic_polarisability_Å3_per_formula_unit": 10.6, "static_permittivity_tensor": [[13.1, 0, 0], [0, 13.1, 0], [0, 0, 14.9]], "electronic_permittivity_tensor": [[4.29, 0, 0], [0, 5.14, 0], [0, 0, 6.35]], "born_charges_e": [{"site": "La", "mean": 4.46, "tensor": [[4.45, 0.67, 0], [-0.02, 4.44, 0], [0, 0, 4.5]]}, {"site": "Au", "mean": 1.82, "tensor": [[0.65, -0.97, 0], [-1.48, 1.73, 0], [0, 0, 3.09]]}, {"site": "O1", "mean": -1.65, "tensor": [[-0.94, 0, 0], [0, -1.8, -0.46], [0, -0.65, -2.19]]}, {"site": "O2", "mean": -2.32, "tensor": [[-2.08, -0.1, -0.36], [-0.53, -2.18, -0.49], [-0.78, -0.56, -2.7]]}], "infrared_active_frequencies_cm-1": [55, 98, 107, 112, 134, 143, 172, 211, 254, 267, 278, 337, 340, 417, 444, 480, 562, 609, 616, 643, 654], "permittivity_that_each_adds": [0.01, 0.29, 1.25, 0.29, 1.21, 1.21, 0.04, 0.57, 0.0, 0.19, 1.2, 0.25, 0.5, 0.22, 0.01, 0.06, 0.78, 0.24, 0.04, 0.0, 0.09], "other_optical_frequencies_cm-1": [61, 66, 67, 88, 105, 109, 109, 122, 126, 133, 154, 164, 170, 176, 182, 248, 272, 288, 312, 320, 322, 322, 355, 364, 366, 381, 440, 442, 474, 583, 584, 602, 617, 641, 655, 664], "highest_polar_longitudinal_frequency_cm-1": 682}, "ground_state": {"method": "r²SCAN", "program": "dft", "energy_above_hull_meV_per_atom": 0, "magnetic_order": "none"}, "notes_on_the_results": {"notes": ["The k-mesh may be coarse for the vibrations. It wasn't refined further, since a small error in their forces would change the static permittivity by under 4%.", "Of the 8.45 that the ions add to the mean permittivity, 1.25 comes from the vibration at 107 cm⁻¹ (kinetic energy 51% La and 47% Au), 1.21 from that at 134 cm⁻¹ (56% La, 32% Au and 11% O) and 1.21 from that at 143 cm⁻¹ (57% La and 37% Au). The lowest vibration that adds 0.1 or more is at 98 cm⁻¹ (57% La, 27% Au and 16% O), and adds 0.29. The polar vibrations' mean frequency, weighted by what each adds and taken over inverse squares, is 159 cm⁻¹.", "The lowest optical vibration's kinetic energy is 61% La, 28% Au and 11% O, and the highest one's 91% O.", "The structure's symmetry forbids piezoelectricity."], "on_the_method": {"known_error": "In our tests against measurements, in r²SCAN, electronic permittivities over 5, in transition metals' compounds, were typically 16% too high (12 crystals), and static ones under 20 in those compounds were 13% off (10, mostly measured at room temperature)."}}, "run_times": {"this_property": ["r²SCAN DFPT Γ-point phonons, permittivity and Born charges with their ground state (20 atoms, 48 k-points, further k-points of its own for the field's response): 2.4 min on 4 vCPUs (AMD EPYC 9R45)."]}}